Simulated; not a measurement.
{"formula": "SrPd6Al4", "space_group": "P-6m2", "property": "electric field gradients and quadrupole couplings", "method": {"name": "r²SCAN", "program": "our DFT code", "known_error": "In our tests on 74 crystals, 83 quadrupole couplings of various elements lay typically 10% from the measured ones, and within 25% four times in five, though small ones can be far off."}, "notes": ["The gradients are for atoms at rest. Vzz is the tensor's principal value of largest size. A coupling is the size of eQVzz/h, for the isotope's tabulated quadrupole moment Q (Stone, IAEA, INDC(NDS)-0833, 2021). A site's number counts its element's sites in the structure's order."], "caution": "Some of these results are doubtful; see the notes after them.", "structure": {"cell": {"a": 7.301, "c": 3.953}, "sites": [["Sr", "1a", 0, 0, 0], ["Pd", "3j", 0.5323, 0.4677, 0], ["Pd", "3k", 0.2013, 0.7987, 0.5], ["Al", "1c", "1/3", "2/3", 0], ["Al", "3k", 0.7953, 0.2047, 0.5]], "relaxed_in": "r²SCAN", "starting_structure": "a calculated one from the Alexandria database"}, "values": {"sites": {"Sr": {"Vzz_1e21_V_per_m2": -3.3, "asymmetry": 0.0, "isotope": "87Sr", "quadrupole_coupling_size_MHz": 24.4, "highest_NQR_line_MHz": 4.06}, "Pd1": {"Vzz_1e21_V_per_m2": 2.39, "asymmetry": 0.6, "isotope": "105Pd", "quadrupole_coupling_size_MHz": 38.1, "highest_NQR_line_MHz": 10.8}, "Pd2": {"Vzz_1e21_V_per_m2": -4.3, "asymmetry": 0.18, "isotope": "105Pd", "quadrupole_coupling_size_MHz": 68.6, "highest_NQR_line_MHz": 20.4}, "Al1": {"Vzz_1e21_V_per_m2": 0.34, "asymmetry": 0.0, "Vzz_axis": "along c", "isotope": "27Al", "quadrupole_coupling_size_MHz": 1.22, "highest_NQR_line_MHz": 0.365}, "Al2": {"Vzz_1e21_V_per_m2": 1.29, "asymmetry": 0.9, "Vzz_axis": "at right angles to c", "isotope": "27Al", "quadrupole_coupling_size_MHz": 4.58, "highest_NQR_line_MHz": 1.23}}}, "ground_state": {"method": "r²SCAN", "program": "our DFT code", "energy_above_hull_meV_per_atom": 31, "magnetic_order": "none"}, "notes_on_the_results": {"notes": ["By Löwdin's projections, Al1's p orbital along the axis of Vzz holds 0.69 electrons, and the two across it 0.73 each on average; Al2's p orbital along the axis of Vzz holds 0.69 electrons, and the two across it 0.75 each on average. These counts move charge from anions to cations, so they compare only between sites with like neighbours, and to about 0.03 electron. In our tests an imbalance of under 0.2 electron followed the gradient poorly.", "The gradient at Pd1 and Pd2 is what is left of large parts that cancel. In our repeats of gradients over 0.3 × 10²¹ V/m² that passed our other checks, our DFT code's and VASP's sizes differed by over a quarter at 3 of 36 sites of Pd and 12 of 55 of Pt.", "At Sr, Pd1 and Pd2, a coarser mesh of k-points may change the gradient by up to a quarter, or by 0.04 × 10²¹ V/m² where it is small.", "Where the asymmetry is near 1, Vzz's sign and axis say little."]}, "run_times": {"this_property": ["Our DFT code, r²SCAN single point with electric field gradients (11 atoms, 1,296 k-points): 12 s on 16 vCPUs (AMD EPYC).", "Our DFT code, r²SCAN single point with electric field gradients (11 atoms, 637 k-points): 22 s on 4 vCPUs (AMD EPYC).", "Our DFT code, r²SCAN single point (11 atoms, 637 k-points): 29 s on 4 vCPUs (AMD EPYC).", "Together these used 6.6 vCPU-minutes."]}}